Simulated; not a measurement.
{"formula": "CaSc2Mg3", "space_group": "P4/mmm", "property": "electric field gradients and quadrupole couplings", "method": {"name": "r²SCAN", "program": "dft", "known_error": "In our tests on 74 crystals, none a known magnet or with a U, 83 quadrupole couplings lay typically 10% from the measured ones, but small ones can be far off, and in four salts with nearly degenerate d orbitals Fe's Mössbauer splittings were mostly 1.6 to 3 times too large."}, "notes": ["The gradients are for atoms at rest. Vzz is the tensor's principal value of largest size. A coupling is the size of eQVzz/h, for the isotope's tabulated quadrupole moment Q (Stone, IAEA, INDC(NDS)-0833, 2021). A site's number counts its element's sites in the structure's order.", "The gradients are those of the magnetic state, whose order, uneven filling of the orbitals or slight distortion can give a site a gradient or an asymmetry that the structure's symmetry forbids. Where it makes a site's atoms differ, the largest is given. An NQR line leaves out the hyperfine field of that order, which would split it."], "caution": "Some of these results are doubtful; see the notes after them.", "values": {"sites": {"Ca": {"Vzz_1e21_V_per_m2": -1.24, "asymmetry": 0.0, "isotope": "43Ca", "quadrupole_coupling_size_MHz": 1.22, "highest_NQR_line_MHz": 0.262}, "Sc": {"Vzz_1e21_V_per_m2": 1.06, "asymmetry": 0.0, "Vzz_axis": "along c (towards a neighbouring Sc)", "isotope": "45Sc", "quadrupole_coupling_size_MHz": 5.62, "highest_NQR_line_MHz": 1.21}, "Mg1": {"Vzz_1e21_V_per_m2": 0.16, "asymmetry": 0.0, "isotope": "25Mg", "quadrupole_coupling_size_MHz": 0.753, "highest_NQR_line_MHz": 0.226}, "Mg2": {"Vzz_1e21_V_per_m2": -0.16, "asymmetry": 0.0, "isotope": "25Mg", "quadrupole_coupling_size_MHz": 0.787, "highest_NQR_line_MHz": 0.236}}}, "structure": {"cell": {"a": 3.671, "c": 11.448}, "sites": [["Ca", "1a", 0, 0, 0], ["Sc", "2g", 0, 0, 0.3475], ["Mg", "1d", 0.5, 0.5, 0.5], ["Mg", "2h", 0.5, 0.5, 0.1941]], "relaxed_in": "r²SCAN", "starting_structure": "a calculated one from the Alexandria database"}, "ground_state": {"method": "r²SCAN", "program": "dft", "energy_above_hull_meV_per_atom": 40, "magnetic_order": "antiferromagnetic"}, "notes_on_the_results": {"notes": ["At Ca, Mg1 and Mg2, a coarser mesh of k-points may change the gradient by up to a quarter, or by 0.04 × 10²¹ V/m² where it is small.", "The remaining notes are on the crystal's structure and ground state.", "Only some starts reach its moments, and DFT often gives such a metal moments that the real one lacks, so this one's may not be real."]}, "run_times": {"this_property": ["r²SCAN single point with electric field gradients, 2 runs (12 atoms, spin-polarised): 27 s (576 k-points) and 27 s (392 k-points) on 16 vCPUs (AMD EPYC)."]}}